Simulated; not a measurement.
{"formula": "FrTiVF6", "space_group": "Imma", "property": "magnetic ground state among collinear orders", "method": {"name": "r²SCAN+U (U = 1.4 eV on Ti and 1 eV on V)", "program": "dft", "known_error": "On oxides and halides with a U in our tests, it told rightly whether a magnet has a net moment or is an antiferromagnet in 158 of 184, missed measured ordered moments by 0.3 μB on average, and gave an order to 10 of 11 that really have none."}, "notes": ["The moments are spins alone, and a site's is that within a sphere whose radius is about 0.4 of its atom's shortest bond.", "The values with spin–orbit coupling rest on a further run, with no atom moved and the spins started along c. All the others leave it out.", "Nearly all the compounds of Fr from which the hull is built are copies of like elements' compounds, so a missing competing phase is likelier than usual.", "In our tests on five chlorides and bromides, the gap in r²SCAN with a U was up to 1.5 eV too narrow. We have tested no fluoride, whose gap may be several eV too narrow."], "caution": "Some of these results are doubtful; see the notes after them.", "structure": {"cell": {"a": 7.581, "b": 7.526, "c": 10.549}, "sites": [["Fr", "4e", 0, 0.25, 0.6203], ["Ti", "4a", 0, 0, 0], ["V", "4c", 0.25, 0.25, 0.25], ["F", "4e", 0, 0.25, 0.3252], ["F", "4e", 0, 0.25, 0.9311], ["F", "16j", 0.1892, 0.0495, 0.1216]], "relaxed_in": "r²SCAN+U (U = 1.4 eV on Ti and 1 eV on V)", "starting_structure": "a guess, made by putting other elements into another crystal's structure, with its cell estimated from like compounds, by learned potentials and a fit to DFT's volumes"}, "values": {"magnetic_order": "ferromagnetic", "kind_of_order_is_decided_in_this_method": true, "net_moment_μB_per_formula_unit": 4.0, "magnetisation_T": 0.31, "site_moments_μB": {"Ti": 0.75, "V": 2.24}, "with_spin_orbit": {"sizes_of_spin_moments_μB": {"Ti": 0.75, "V": 2.24}, "net_spin_moment_μB_per_formula_unit": 4.0}, "without_it_on_the_same_k_points": {"sizes_of_spin_moments_μB": {"Ti": 0.75, "V": 2.24}, "net_spin_moment_μB_per_formula_unit": 4.0}, "list_of_orders": [{"order": "parallel spins", "energy_meV_per_magnetic_atom": 0}, {"order": "spins opposed in 1/8 of the Ti–V pairs at 3.75 Å, 1/4 of the Ti–Ti pairs at 3.76 Å and none of the V–V pairs at 3.79 Å", "energy_meV_per_magnetic_atom": 1.8}, {"order": "spins opposed in 1/4 of the Ti–V pairs at 3.75 Å, half of the Ti–Ti pairs at 3.76 Å and none of the V–V pairs at 3.79 Å", "energy_meV_per_magnetic_atom": 3.7}, {"order": "Ti opposed to V (spins opposed in all of the Ti–V pairs at 3.75 Å, none of the Ti–Ti pairs at 3.76 Å and none of the V–V pairs at 3.79 Å)", "energy_meV_per_magnetic_atom": 12.4}]}, "ground_state": {"method": "r²SCAN+U", "program": "dft", "energy_above_hull_meV_per_atom": 0}, "notes_on_the_results": {"notes": ["By their coarse meshes of k-points, the list's energies can be several meV off.", "This is the lowest state found from 13 collinear starts. The list's distances and energies, per Ti or V atom, are from rougher runs with fewer k-points, on the structure relaxed from parallel spins. With the full k-points, and relaxed only where that promised a gain, the best other state of short period (spins opposed in 1/4 of the Ti–V pairs at 3.75 Å, half of Ti–Ti at 3.76 Å and none of V–V at 3.79 Å) lies 3.7 meV per Ti or V atom higher. An order that turns over less often, as with two layers up and two down, or unevenly, as with one spin in four, lies closer to parallel spins, at +1.8 meV per Ti or V atom with the full k-points, but isn't counted as the best other state. The list leaves out further states, from +4.3 up.", "The electrons with a U may settle in several states, and this is the lowest that a search found in this cell."]}}